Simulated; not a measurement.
{"material": "amorphous Al₄₆K₂₅Si₁₆Sr₁₃ oxide", "nominal_atomic_percent": {"Al": 20.31, "K": 11.04, "O": 55.85, "Si": 7.06, "Sr": 5.74}, "how_its_cells_were_made": "The learned potential PET-MAD-S 1.6 cooled 6 melts of about 101 atoms (starting temperature 3500 to 4200 K) at 77 to 91 K/ps, with its pressure corrected to DFT's, to 45% of their starting temperature, and then to 300 K in a few ps. VASP, in r²SCAN+rVV10 without spin, then relaxed each glass's atoms and volume at 0 K. Springs kept the hot anions from pairing. So fast a quench leaves more disorder than a real glass has, and the composition may really crystallise or unmix.", "cell": "Number 6 of 6. One cell's values scatter about the glass's.", "atoms_in_the_cell": {"Al": 19, "K": 11, "O": 54, "Si": 7, "Sr": 6}, "structure": {"method": "A learned potential's quench, last relaxed in r²SCAN+rVV10 by our DFT code.", "cubic_cell_side_angstrom": 11.469, "positions_angstrom": {"Al": [[0.08, 11.33, 1.66], [10.68, 9.97, 6.84], [7.15, 10.79, 3.04], [6.19, 8.37, 9.85], [0.58, 0.56, 4.84], [3.84, 7.04, 9.04], [10.59, 3.42, 4.67], [6.93, 2.56, 8.42], [3.99, 2.58, 6.88], [5.26, 2.17, 3.5], [4.72, 9.63, 3.86], [1.67, 6.53, 1.37], [9.91, 10.03, 3.97], [2.14, 4.95, 7.74], [4.14, 7.82, 0.32], [8.28, 11.01, 8.86], [3.02, 0.52, 2.59], [0.24, 5.23, 10.18], [3.59, 0.44, 5.51]], "K": [[6.28, 5.45, 7.96], [7.64, 8.59, 5.86], [11.06, 6.62, 4.9], [6.17, 4.99, 0.21], [3.51, 7.74, 6.28], [2.26, 3.73, 3.97], [1.76, 9.21, 3.14], [1.79, 2.73, 0.18], [1.74, 9.95, 10.63], [4.67, 10.53, 8.15], [7.34, 0.74, 5.88]], "O": [[9.09, 10.46, 7.43], [8.53, 3.38, 0.61], [9.91, 4.49, 5.98], [0.19, 2.19, 5.22], [4.58, 1.97, 5.2], [6.41, 9.33, 3.65], [7.66, 5.81, 2.7], [7.56, 10.63, 1.38], [0.93, 5.31, 0.34], [4.02, 10.59, 2.59], [2.57, 3.6, 6.71], [7.83, 3.06, 7.0], [9.53, 11.01, 10.12], [6.38, 0.88, 3.25], [0.27, 7.25, 2.26], [5.03, 9.15, 11.02], [11.4, 9.67, 1.1], [1.18, 4.25, 9.06], [10.33, 9.12, 5.36], [11.21, 11.21, 3.45], [8.57, 11.07, 4.02], [1.7, 0.39, 1.5], [5.24, 7.95, 8.42], [5.27, 2.87, 7.99], [3.67, 5.7, 7.99], [2.28, 0.47, 4.3], [3.87, 8.07, 3.88], [0.11, 6.87, 9.56], [4.42, 10.39, 5.45], [11.14, 4.22, 3.29], [7.32, 4.96, 5.24], [5.07, 7.2, 1.7], [8.86, 2.8, 4.55], [2.86, 5.96, 2.61], [4.24, 6.54, 10.62], [10.47, 0.9, 0.76], [2.48, 7.98, 0.78], [3.86, 2.04, 2.46], [9.7, 2.13, 9.97], [1.17, 6.4, 7.15], [9.76, 7.55, 0.57], [10.03, 4.7, 10.4], [7.18, 9.77, 9.42], [7.31, 7.27, 10.55], [3.18, 0.99, 7.12], [0.32, 11.24, 6.37], [6.24, 3.58, 3.2], [9.65, 8.74, 2.83], [7.15, 0.88, 8.82], [11.41, 8.78, 7.92], [5.23, 5.86, 3.96], [0.48, 0.78, 9.97], [2.39, 8.09, 8.78], [7.57, 3.66, 9.65]], "Si": [[0.91, 7.54, 8.31], [10.46, 0.8, 10.57], [10.67, 8.32, 1.64], [6.66, 5.06, 3.7], [8.43, 3.85, 5.75], [4.23, 6.75, 3.01], [8.95, 3.48, 10.52]], "Sr": [[8.59, 1.78, 2.36], [6.17, 11.27, 11.25], [9.95, 5.22, 1.54], [0.83, 1.91, 7.78], [9.45, 8.24, 9.85], [7.44, 8.04, 1.54]]}}, "density": {"method": "The volume that VASP's r²SCAN+rVV10 gave after the learned potential's quench.", "known_error": "It was 4% from the measured density (root mean square) in 45 oxide glasses and dense films.", "g_per_cm3": 2.78}, "thermal_conductivity": {"method": "Calculated by the harmonic theory of Allen and Feldman, in r²SCAN+rVV10 without spin, by our plane-wave PAW DFT code. That relaxed the cell's atoms again at its volume, to 0.003 eV/Å, and found its force constants by perturbation theory, at 500 eV and Γ. They were interpolated to 4×4×4 wavevectors, with the long-ranged forces of the Born charges. A mode's diffusivity sums its couplings to the others by the heat flux, and we gave that sum's delta function a Gaussian's standard deviation of 1.2 meV, which is four spacings of the lower half of the modes. The modes have Bose–Einstein statistics, and the structure is frozen at every temperature. Anharmonicity, the long free paths of sound waves, any electrons' heat and a film's interfaces are left out.", "known_error": "It usually reads low, and it failed its check on films. For about 55 bulk oxide glasses at room temperature, it gave a median 0.8 of the measured value, and 0.65 to 1.1 for eight in ten. About a quarter of those were measured as diffusivities, which we multiplied by our own heat capacities. For 19 oxide and nitride films the median was 0.8 too, but that range was 0.5 to 1.6, and it predicted the changes between one laboratory's films no better than assuming none. In–Zn and In–Ga–Zn oxides read 0.45 to 0.75, and no oxide of Hf or Zr could be checked. Other temperatures are nearly unchecked, and the cold values can be much lower still, as Si₃N₄'s was at 100 K.", "at_300_k_w_per_m_k": 0.699, "along_x_y_and_z_at_300_k_w_per_m_k": [0.817, 0.68, 0.598], "by_temperature_w_per_m_k": {"100 K": 0.382, "150 K": 0.51, "200 K": 0.595, "250 K": 0.655, "300 K": 0.699, "400 K": 0.755, "500 K": 0.789, "600 K": 0.809}}, "dielectric_response": {"method": "Perturbation theory in r²SCAN+rVV10 by our DFT code, on a shifted 2×2×2 mesh, with the ions' part from the harmonic modes at Γ. One soft mode can dominate that part in a cell.", "known_error": "These weren't themselves checked against measurements. In 356 oxide cells both constants were a median 2% above those of a method in VASP, whose static constant erred by about 25% against measured oxides. That one was 1.6 to 1.8 times too high for five of nine films with much La or Zr, and only 0.4 to 0.6 of the four highest measured constants, those of Nb₂O₅, SrTa₂O₆, LaLuO₃ and a bismuth borate.", "electronic_dielectric_constant": 2.44, "static_dielectric_constant": 8.25, "mean_born_charges_e": {"Al": 2.43, "K": 1.17, "O": -1.73, "Si": 2.95, "Sr": 2.33}}, "run_times": ["r²SCAN+rVV10 relaxation, perturbation theory with a field and Allen–Feldman sums in our DFT code (97 atoms): 471 s on 16 vCPUs (AMD EPYC)."]}